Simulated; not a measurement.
{"material": "amorphous Si₆₃N₂₂H₁₅ at 2.048 g/cm³", "family": "covalent amorphous films", "design": {"base": "Si", "second": "N", "second_percent": 22, "third": "H", "third_percent": 15, "fourth": null, "fourth_percent": 0, "packing": 83}, "nominal_atomic_percent": {"H": 15.0, "N": 22.0, "Si": 63.0}, "method": "One cell of this glass, which learned potentials quenched from the melt and DFT then relaxed. One cell's values scatter about the glass's. Springs hindered gas molecules from forming while it was hot, and where there is Si they also hinder any O from bonding to C or H. The density is an input. So fast a quench leaves far more dangling bonds than a real film has, and the composition may really crystallise or unmix. VASP then calculated the cells in r²SCAN+rVV10 at one k-point, without spin. A cell counts as relaxed if no force is over 0.15 eV/Å. A learned potential proposes how the ions follow a strain or a field, and directions in which it slides are pinned. That can leave one cell's modulus a fifth too high. The moduli are Voigt's averages, an upper bound. Neighbours are counted within 0.4 Å of the sum of their covalent radii but not across four-membered rings, and their means are over the atoms other than hydrogen. The mean bond length averages each kind of bond's median, and leaves out bonds to hydrogen. The formation energy is from the elements' crystals and molecules, whose runs had their own cutoff and k-meshes, with no correction. The electrons' responses are plain r²SCAN's. The spectrum is of independent electrons on a finer mesh, with the empty bands raised by HSE06's shift. The index is at 633 nm, from ε∞ in a finite field, with that spectrum's dispersion. A defect's absorption can pull a cell's index below √ε∞.", "check_against_measurements": {"summary": "Against measurements on deposited films, at their measured densities, this method's mean error, and its root-mean-square error in a change, were: Young's modulus 15% high and 31% (9 cases, and 4 with no value); index 31% high and 76% (10 cases, and 7 with no value); dielectric constant κ 4% low and 23% (13 cases, and 1 with no value). Over amorphous materials of all sorts, they were 1% high and 2% for 50 bond lengths, and 1% high and 13% for 53 coordination numbers. The index did no better than predicting no change. No formation energy or thermal conductivity was compared.", "properties": {"Young's modulus": {"bar": "missed, with an error in a change of 31%, against a bar of 22% and 143% for predicting no change", "least_change_taken_as_resolved": "37%"}, "dielectric constant κ": {"bar": "missed, with an error in a change of 23%, against a bar of 15% and 40% for predicting no change", "least_change_taken_as_resolved": "27%"}, "mean bond length": {"bar": "missed, with an error in a change of 2.7% among films, against a bar of 2% and 22% for predicting no change", "least_change_taken_as_resolved": "4%"}, "mean coordination number": {"bar": "missed, with an error in a change of 13% (15% among films), against a bar of 10% and 69% for predicting no change", "least_change_taken_as_resolved": "17%"}}, "failed": {"refractive index": "an error in a change of 76%, against a bar of 3.5% and 18% for predicting no change"}}, "atoms_in_the_cell": {"H": 17, "N": 25, "Si": 72}, "density_g_per_cm3": 2.048, "youngs_modulus_gpa": 86.935, "mean_coordination": 3.742, "mean_bond_length_angstrom": 2.128, "formation_energy_ev_per_atom": -0.214, "pressure_gpa": -3.17, "bulk_modulus_gpa": 52.725, "shear_modulus_gpa": 35.478, "failures": [], "structure_from_the_learned_potential": {"cubic_cell_side_angstrom": 12.466, "positions_angstrom": {"H": [[1.319, 9.029, 3.302], [3.905, 7.376, 1.104], [8.979, 9.892, 12.249], [5.056, 6.092, 11.878], [5.134, 2.637, 11.458], [9.078, 4.566, 1.946], [9.186, 8.644, 7.17], [5.082, 7.601, 8.812], [2.964, 6.061, 8.218], [8.109, 5.017, 9.08], [3.952, 5.028, 10.036], [8.605, 7.42, 8.082], [2.772, 8.205, 9.25], [10.886, 8.254, 11.165], [7.219, 7.754, 0.202], [5.901, 4.211, 0.667], [9.878, 5.354, 9.804]], "N": [[9.229, 9.358, 0.606], [1.414, 6.947, 1.722], [11.366, 5.781, 2.404], [7.78, 8.571, 4.666], [11.539, 6.928, 7.125], [0.372, 7.015, 4.502], [10.549, 6.117, 9.813], [8.796, 7.198, 2.357], [1.649, 7.885, 6.921], [6.378, 9.019, 7.062], [10.066, 6.824, 4.734], [9.571, 6.477, 0.104], [2.602, 9.38, 0.214], [12.257, 6.227, 12.106], [1.133, 4.216, 10.746], [0.762, 4.046, 1.166], [8.794, 7.683, 7.109], [12.056, 4.322, 8.182], [9.653, 4.975, 6.923], [11.847, 9.355, 5.747], [10.242, 9.411, 3.319], [11.756, 4.543, 5.138], [2.483, 6.617, 11.567], [3.391, 4.134, 0.015], [0.689, 6.666, 9.395]], "Si": [[10.021, 6.562, 6.423], [12.274, 12.385, 11.443], [1.755, 1.174, 12.007], [2.801, 10.41, 1.684], [4.379, 4.507, 6.497], [3.309, 0.197, 1.157], [10.62, 1.612, 1.927], [5.675, 1.319, 11.035], [6.464, 5.607, 6.406], [11.101, 3.962, 6.679], [11.074, 1.603, 6.563], [4.583, 3.887, 1.276], [0.353, 3.268, 9.43], [10.198, 12.311, 5.169], [0.161, 7.826, 6.061], [6.973, 0.905, 1.942], [0.893, 1.652, 6.166], [4.823, 8.716, 7.852], [1.757, 3.51, 12.266], [11.824, 10.641, 6.997], [3.623, 0.022, 11.255], [9.393, 11.322, 7.168], [1.571, 7.564, 3.357], [3.183, 8.386, 6.185], [8.727, 1.111, 3.633], [7.915, 2.198, 7.58], [8.588, 7.787, 0.741], [9.741, 5.862, 1.736], [2.971, 4.038, 4.651], [7.194, 7.839, 6.134], [3.803, 7.461, 4.061], [2.654, 10.284, 11.097], [4.031, 10.628, 8.998], [0.708, 11.217, 2.776], [2.04, 7.201, 8.46], [9.215, 8.038, 3.782], [3.799, 5.465, 11.434], [2.567, 7.623, 0.53], [4.861, 1.011, 5.93], [6.026, 1.552, 8.774], [3.481, 1.742, 4.163], [4.786, 1.705, 2.217], [6.803, 10.09, 4.332], [4.458, 5.191, 3.282], [11.052, 1.659, 10.333], [7.864, 11.455, 2.788], [0.228, 5.741, 1.25], [9.66, 2.109, 12.239], [0.595, 10.741, 9.847], [9.745, 10.387, 1.896], [11.467, 11.919, 1.241], [5.473, 12.012, 7.727], [2.005, 1.93, 8.244], [7.069, 1.967, 5.289], [11.791, 6.006, 8.602], [6.063, 4.106, 4.718], [8.135, 4.502, 7.671], [10.785, 6.804, 11.406], [3.172, 10.555, 5.3], [6.996, 10.65, 6.657], [7.693, 1.063, 12.247], [11.512, 5.978, 4.139], [1.405, 11.795, 6.25], [1.018, 5.953, 10.925], [4.227, 2.521, 7.668], [2.103, 12.005, 8.532], [1.676, 0.94, 2.817], [11.44, 10.293, 4.296], [0.636, 3.501, 4.616], [4.414, 9.715, 3.462], [0.261, 2.815, 2.368], [9.78, 0.92, 8.372]]}}, "structure_relaxed_by_dft": {"cubic_cell_side_angstrom": 12.466, "positions_angstrom": {"H": [[1.327, 9.01, 3.298], [3.917, 7.284, 1.125], [9.02, 9.855, 12.17], [5.071, 6.097, 11.799], [5.202, 2.685, 11.464], [9.063, 4.556, 1.948], [9.223, 8.657, 7.143], [5.145, 7.614, 8.882], [2.95, 6.022, 8.203], [8.102, 5.053, 9.076], [3.888, 5.011, 9.99], [8.608, 7.445, 8.06], [2.773, 8.189, 9.258], [10.874, 8.261, 11.153], [7.187, 7.718, 0.163], [5.915, 4.235, 0.677], [9.85, 5.367, 9.782]], "N": [[9.188, 9.358, 0.575], [1.41, 6.957, 1.714], [11.351, 5.792, 2.39], [7.763, 8.58, 4.648], [11.541, 6.911, 7.105], [0.378, 6.99, 4.488], [10.557, 6.097, 9.814], [8.779, 7.203, 2.336], [1.642, 7.855, 6.91], [6.348, 9.015, 7.039], [10.061, 6.832, 4.714], [9.568, 6.483, 0.097], [2.674, 9.369, 0.256], [12.251, 6.221, 12.096], [1.14, 4.213, 10.743], [0.765, 4.058, 1.17], [8.805, 7.705, 7.086], [12.056, 4.308, 8.175], [9.656, 4.979, 6.918], [11.817, 9.306, 5.659], [10.198, 9.43, 3.271], [11.741, 4.534, 5.138], [2.479, 6.616, 11.564], [3.388, 4.172, 0.009], [0.688, 6.649, 9.382]], "Si": [[10.022, 6.565, 6.405], [12.313, 12.387, 11.488], [1.763, 1.193, 12.021], [2.813, 10.42, 1.718], [4.441, 4.466, 6.483], [3.265, 0.191, 1.156], [10.608, 1.626, 1.938], [5.721, 1.354, 11.038], [6.459, 5.628, 6.41], [11.09, 3.944, 6.685], [11.143, 1.574, 6.591], [4.58, 3.933, 1.271], [0.361, 3.257, 9.427], [10.304, 12.244, 5.271], [0.157, 7.807, 6.045], [6.955, 1.096, 2.006], [0.958, 1.621, 6.156], [4.811, 8.663, 7.863], [1.764, 3.519, 12.27], [11.657, 10.675, 6.82], [3.658, 0.064, 11.265], [9.294, 11.293, 7.208], [1.584, 7.549, 3.359], [3.19, 8.33, 6.19], [8.742, 1.04, 3.658], [7.942, 2.2, 7.601], [8.557, 7.782, 0.718], [9.723, 5.858, 1.727], [2.976, 4.044, 4.686], [7.196, 7.844, 6.126], [3.823, 7.437, 4.074], [2.728, 10.305, 11.145], [3.969, 10.602, 8.956], [0.701, 11.234, 2.743], [2.047, 7.181, 8.454], [9.192, 8.045, 3.763], [3.797, 5.473, 11.39], [2.595, 7.604, 0.536], [4.883, 1.078, 5.969], [6.059, 1.53, 8.783], [3.5, 1.761, 4.177], [4.727, 1.744, 2.181], [6.786, 10.112, 4.288], [4.473, 5.178, 3.306], [11.081, 1.641, 10.344], [7.815, 11.529, 2.738], [0.222, 5.755, 1.247], [9.683, 2.153, 12.231], [0.615, 10.648, 10.029], [9.687, 10.414, 1.856], [11.438, 11.948, 1.238], [5.427, 12.021, 7.698], [2.028, 1.869, 8.274], [7.114, 1.973, 5.297], [11.786, 5.997, 8.591], [6.136, 4.118, 4.719], [8.132, 4.514, 7.673], [10.784, 6.807, 11.398], [3.283, 10.572, 5.49], [6.93, 10.66, 6.62], [7.683, 1.171, 12.304], [11.503, 5.971, 4.129], [1.384, 11.729, 6.282], [1.015, 5.954, 10.918], [4.246, 2.542, 7.744], [1.984, 11.915, 8.569], [1.67, 0.96, 2.842], [11.444, 10.257, 4.225], [0.646, 3.525, 4.615], [4.356, 9.728, 3.537], [0.25, 2.832, 2.379], [9.8, 0.913, 8.378]]}}, "run_times": ["melt and quenches on learned NEPs in LAMMPS, and an anneal on PET-MAD-S 1.6, 6 runs (113 to 114 atoms): 2,603 to 6,301 s each on 4 vCPUs (AMD EPYC, Intel Xeon).", "r²SCAN+rVV10 relaxation in VASP, 6 runs (113 to 114 atoms): 687 to 2,505 s each on 16 vCPUs (AMD EPYC).", "r²SCAN response to a field in VASP, 4 runs (113 to 114 atoms): 2,425 to 3,108 s each on 16 vCPUs (AMD EPYC).", "r²SCAN+rVV10 force constants in VASP, 3 runs (113 to 114 atoms): 1,004 to 1,307 s each on 16 vCPUs (AMD EPYC).", "r²SCAN+rVV10 elastic constants in VASP, 6 runs (113 to 114 atoms): 1,126 to 2,135 s each on 16 vCPUs (AMD EPYC, Intel Xeon).", "HSE06 levels in VASP, 4 runs (113 to 114 atoms): 142 to 451 s each on 16 vCPUs (AMD EPYC).", "r²SCAN optical spectrum in VASP, 4 runs (113 to 114 atoms): 458 to 951 s each on 16 vCPUs (AMD EPYC, Intel Xeon).", "r²SCAN+rVV10 force constants in VASP, with no result: 951 s on 16 vCPUs (AMD EPYC)."]}